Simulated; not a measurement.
{"formula": "PrMn4Al8", "space_group": "I4/mmm", "property": "orbital make-up of the electronic states", "method": {"name": "r²SCAN, with Löwdin's projections of the states", "program": "our DFT code", "known_error": "In our tests on 61 crystals, our DFT code and VASP agreed within 0.05 eV on a centre and 1 point on a share nine times in ten, but another choice of orbitals often changes a share by 10 to 60% of itself, and typically moves a centre by 0.1 eV, or by 0.3 for an early metal's d and 0.7 for a metal's p."}, "notes": ["Our DFT code projects the states on free atoms' orbitals, made orthogonal by Löwdin's method, and our own script averages over energy, so counts and shares are approximate.", "A shell's centre is the mean energy of the middle 80% of its filled states, over all its element's atoms, and its marks are the means around their 10% and 90% points. Its count includes its share of the bonds, so a formally empty shell has one too.", "Energies are from the Fermi level, and states are counted down to −12 eV, or −17 for Pr 5d and Al 3p. A shell may have gaps between its marks, so its centre is a mean and needn't be a level. Weight in a distant band can pull a mark far out, and the centre too.", "Densities of states are of both spins, and are converged to about 5%, except beside narrow peaks and in dips. Those at the Fermi level are averaged over about 0.1 eV, so beside a steep edge they take in its tail.", "The rest of the states lies in shells that aren't named, such as most elements' outer s, or in no orbital, as between the atoms. Most metals' empty p shells aren't projected on, so their neighbours' counts and shares take in part of that weight.", "The d shell of Pr is wide enough to take in part of the neighbours' states, so its weight in the filled states and at the Fermi level can be too high.", "The remaining notes are on the crystal's structure and ground state.", "Pr is calculated as trivalent, with its 4f electrons held in the core, so their moment and levels are left out. Its PAW file is pslibrary's, regenerated with an added f projector that was set by agreement with VASP.", "A non-collinear magnetic order, of which none was calculated, may be lower.", "r²SCAN can give a metal moments that are too large, or that the real one lacks, and can choose the wrong order."], "caution": "The crystal's structure or ground state is in some doubt; see the notes after the results.", "structure": {"cell": {"a": 8.999, "c": 5.128}, "sites": [["Pr", "2a", 0, 0, 0], ["Mn", "8f", 0.25, 0.25, 0.25], ["Al", "8i", 0.345, 0, 0], ["Al", "8j", 0.2753, 0.5, 0]], "relaxed_in": "r²SCAN", "starting_structure": "a calculated one from the Materials Project"}, "values": {"filled_shells": {"Pr 5d": {"electrons_per_atom": 2.6, "centre_eV": -2.51, "lower_mark_eV": -5.9, "upper_mark_eV": -0.6}, "Mn 3d": {"electrons_per_atom": 5.8, "centre_eV": -2.45, "lower_mark_eV": -4.1, "upper_mark_eV": -0.6}, "Al 3p": {"electrons_per_atom": 2.3, "centre_eV": -3.54, "lower_mark_eV": -7.5, "upper_mark_eV": -0.9}}, "states_at_the_fermi_level_per_eV_per_atom": 0.33, "mean_states_per_eV_per_atom_in_ranges_from_the_fermi_level": {"−1.5 to 0 eV": 0.59, "−0.3 to 0 eV": 0.5, "0 to 0.3 eV": 0.36, "0 to 1.5 eV": 0.56}, "shares_at_the_fermi_level_percent": {"Mn 3d": 51, "Al 3p": 27, "Pr 5d": 7, "the rest": 15}, "states_at_the_fermi_level_per_eV_per_atom_of_its_element": {"Pr 5d": 0.31, "Mn 3d": 0.54, "Al 3p": 0.14}}, "ground_state": {"method": "r²SCAN", "program": "our DFT code", "energy_above_hull_meV_per_atom": 14, "magnetic_order_without_4f_moments": "antiferromagnetic"}, "notes_on_the_results": {"notes": ["Within 1.5 eV of the Fermi level the density of states, per eV and atom and averaged over about 0.1 eV, is highest (0.75) at +1.15 eV. Within 1.5 eV of the Fermi level it is lowest (0.31) at +0.10 eV.", "The remaining notes are on the crystal's structure and ground state.", "Against the structure on which the magnetic orders were first compared, the lowest one's relaxation strains the crystal by up to 2.0% and shifts atoms by up to 0.04 Å."]}, "run_times": {"this_property": ["Our DFT code, r²SCAN single point with density of states (26 atoms, 112 k-points, 832-point k-mesh for the density of states, spin-polarised): 44 s on 16 vCPUs (AMD EPYC)."]}}